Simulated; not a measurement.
{"formula": "CePdSb", "space_group": "P6_3/mmc", "property": "Mössbauer parameters", "of": {"nucleus": "121Sb"}, "method": {"name": "r²SCAN", "program": "dft", "known_error": "In our tests its isomer shifts missed 16 measured ones by 0.5 mm/s on average, and its quadrupole couplings missed 83 measured ones of various elements, three of them Sb's, by 10% in the median."}, "notes": ["The parameters are for atoms at rest. Velocities are for the γ ray of 37.13 keV. The coupling is eQVzz, for the ground level's tabulated quadrupole moment Q of −543 mb (Stone, IAEA, INDC(NDS)-0833, 2021).", "The hyperfine field rests on the calculated magnetic order, leaves out its orbital and dipolar parts, and isn't given as a value. At Sb in Pd₂MnSb it was 15% too large (Phys. Rev. C 13, OSTI 7362589).", "The isomer shift is against InSb, from the density at the nucleus by a straight line that is fitted to the measured shifts of 16 sites. In our tests that line put InSb itself at +0.47 mm/s, and not at zero. How well it ranks similar crystals hasn't been tested.", "Spin–orbit coupling is left out, which can move the gradients at and beside Ce and Sb. In our tests it moved some heavy elements' by next to nothing, and Bi's in Bi₂Se₃ by over half.", "The gradients are those of the magnetic state, whose order, uneven filling of the orbitals or slight distortion can give a site a gradient or an asymmetry that the structure's symmetry forbids.", "The remaining notes are on the crystal's structure and ground state.", "r²SCAN leaves the 4f electron of trivalent Ce at the Fermi level, which can make an insulator a metal. A partly filled 4f shell has several states in r²SCAN, and a calculation can end in one that is up to 0.1 eV per atom above the lowest.", "In our tests on intermetallic compounds and pnictides of trivalent Ce, HSE06 closed so narrow a gap in about half, and widened it in most others. So the gap in r²SCAN can be too wide as well as too narrow, and the crystal may be a metal.", "r²SCAN can choose the wrong magnetic order, or give one to a crystal that really has none."], "caution": "The crystal's structure or ground state is in some doubt; see the notes after the results.", "structure": {"cell": {"a": 4.608, "c": 8.114}, "sites": [["Ce", "2a", 0, 0, 0], ["Pd", "2c", "1/3", "2/3", 0.25], ["Sb", "2d", "1/3", "2/3", 0.75]], "relaxed_in": "r²SCAN", "starting_structure": "a calculated one from the Materials Project"}, "values": {"sites": {"Sb": {"isomer_shift_mm_per_s": 2.0, "quadrupole_coupling_mm_per_s": 4.28, "Vzz_1e21_V_per_m2": -9.75, "asymmetry": 0.0, "Vzz_axis": "along c", "contact_hyperfine_field_T": null}}}, "ground_state": {"method": "r²SCAN", "program": "dft", "energy_above_hull_meV_per_atom": 0, "magnetic_order": "antiferromagnetic", "kind_of_order_is_decided_in_this_method": false}, "notes_on_the_results": {"notes": ["At Sb the calculation gives a contact hyperfine field of size 1.6 T.", "By Löwdin's projections, Sb's valence shell holds 1.49 s and 3.83 p electrons, of which the p orbital along the axis of Vzz holds 1.36 electrons, and the two across it 1.24 each on average. These counts move charge from anions to cations, so they compare only between sites with like neighbours, and to about 0.03 electron. In our tests an imbalance of under 0.2 electron followed the gradient poorly. In a few test crystals an s electron was worth about −19 mm/s of shift, and a p electron +1.", "The remaining notes are on the crystal's structure and ground state.", "The magnetic order is undecided, since the lowest states are too close to rank with confidence."]}, "run_times": {"this_property": ["r²SCAN single point with electric field gradients, 2 runs (12 atoms, spin-polarised): 95 s (300 k-points) and 2.3 min (648 k-points) on 16 vCPUs (AMD EPYC).", "r²SCAN single point (12 atoms, 432 k-points, spin-polarised): 2.3 min on 16 vCPUs (AMD EPYC).", "Together these used 99 vCPU-minutes."]}}